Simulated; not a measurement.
{"formula": "TlBe2F5", "space_group": "C2/c", "property": "refractive index and optical absorption", "method": {"name": "r²SCAN by independent particles, moved to HSE06's gap, without excitons, local fields, phonons or spin–orbit coupling", "program": "dft", "known_error": "In our tests on 54 crystals with direct gaps over 1.2 eV, it missed the refractive index measured below the gap by 3% on average, while Abbe numbers were about a quarter too high, and absorption near the edge was often only half the measured."}, "notes": ["The onsets share the error of HSE06's gap. In our tests on ten halides of Tl or Pb, HSE06 without spin–orbit coupling missed the measured gap by 0.3 eV on average, either way.", "In our tests on five halides of Tl or Pb, HSE06's gap with the coupling was 0.4 to 1.0 eV narrower than the measured one.", "Coordinates of k are in the reciprocal axes of the conventional cell.", "The remaining notes are on the crystal's structure and ground state.", "Without spin–orbit coupling, the gap in r²SCAN of a halide of Tl or Pb is typically about 10% too narrow.", "With spin–orbit coupling a gap in r²SCAN is usually too narrow, so it needn't be nearer the real one than the gap without."], "caution": "Some of these results are doubtful; see the notes after them.", "values": {"refractive_index_at_long_wavelengths": 1.53, "electronic_permittivity": 2.34, "refractive_index_at_589_nm": 1.55, "birefringence_at_long_wavelengths": 0.005, "birefringence_at_589_nm": 0.005, "abbe_number": 45, "onset_of_direct_absorption_at_1_per_μm_eV": 6.81, "onset_above_band_gap_eV": 0.86, "onset_of_direct_absorption_at_10_per_μm_eV": 6.87, "direct_absorption_at_589_nm_per_μm": 0, "efficiency_of_an_ideal_solar_cell_0.5_μm_thick_by_direct_absorption_percent": 0.0}, "structure": {"cell": {"a": 8.053, "b": 4.634, "c": 12.253, "beta": 91.19}, "sites": [["Tl", "4a", 0, 0, 0], ["Be", "8f", 0.1675, 0.4791, 0.2034], ["F", "4e", 0, 0.5907, 0.25], ["F", "8f", 0.1701, 0.4948, 0.5815], ["F", "8f", 0.1892, 0.1564, 0.2398]], "relaxed_in": "r²SCAN", "starting_structure": "a calculated one from the Materials Project"}, "ground_state": {"method": "r²SCAN", "program": "dft", "energy_above_hull_meV_per_atom": 3, "magnetic_order": "none"}, "notes_on_the_results": {"notes": ["Every transition is moved up by 0.78 eV, which makes the least direct gap 6.81 eV, as in HSE06. The band gap in HSE06 is 5.95 eV, and without phonons nothing is absorbed between the two.", "The transition across r²SCAN's least direct gap, at the zone-boundary point k = (0.5, 0.5, 0), is allowed: its Kane energy 2|p|²/m is 2.95 eV, as a mean over polarisations.", "The polarisations' onsets lie close together: their spread, from where one reaches 1 per μm to where all do, is 0.03 eV.", "Up to 14 eV, the mean ε₂, smoothed, has peaks of 4.2 at 7.6 eV, 2.4 at 9.4 eV and 1.4 at 11.0 eV.", "Spin–orbit coupling, which is left out, narrows the least direct gap by 0.38 eV, and may move the onsets by as much.", "The remaining notes are on the crystal's structure and ground state.", "The crystal's relaxation began in space group P2/c with 32 atoms in the primitive cell, and ended within 0.03 Å of the higher symmetry of space group C2/c."]}, "run_times": {"this_property": ["HSE06 single point with band energies (16 atoms, 30 k-points, bands at 5 k-points): 17 s on 16 vCPUs (AMD EPYC).", "r²SCAN single point with independent-particle optics, 2 runs (16 atoms, 72 k-points): 15 s (1 k-point for the optics, 34 empty bands) and 20 min (53 empty bands) on 4 vCPUs (AMD EPYC).", "Together these used 88 vCPU-minutes."]}}